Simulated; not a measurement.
{"formula": "Sr2Ge3O8", "space_group": "C2/m", "property": "point defect", "of": {"defect": "O vacancy", "site": ["O", "8j", 0.0904, 0.218, 0.8828]}, "method": {"name": "DD-RSH-CAM supercell at one k-point, with the atoms held where r²SCAN left them after a search in PBEsol, and corrected for its size", "program": "VASP 6.6.1, with our DFT code for the band gap and the permittivities, and pydefect 0.10.1 for the correction", "known_error": "Seven anion vacancies' levels were 0.2 eV from measured ones on average."}, "notes": ["Charges from +2 to 0 were calculated, in a supercell of 78 atoms whose images lie 9.9 Å apart. There, at one mean-value k-point, away from Γ, VASP relaxed nine defect structures with PBEsol, and then, with r²SCAN, the best at each charge that the defect held. A relaxation stops, often at its first step in the second functional, once it is predicted to gain under 4 meV more in the first or 8 meV in the second, and that gain is counted. One that runs out of steps may have up to 50 meV left. The size correction (after Kumagai and Oba) uses a static permittivity of 8.1 to 15.4 by axis. Of three sites it is on the one that is lowest at a charge of +2, by 0.27 and 0.50 eV in PBEsol. Its other charges were started only there, and on another site its levels may differ.", "In our tests on nine oxides of Zn, Cd or main-group metals, DD-RSH-CAM's gap was always wider than the measured one, by 0.7 eV on average. So this gap may be too wide, and levels may lie nearer one edge or both than is given.", "The remaining notes are on the crystal's structure and ground state.", "The gap in r²SCAN is typically 20 to 30% too narrow, by our tests."], "caution": "Some of these results are doubtful; see the notes after them.", "values": {"host_band_gap_eV": 6.47, "stable_charges": [2, 0], "further_charges_may_be_stable": true, "transition_levels": [{"charges": "+2/0", "above_valence_band_eV": 4.14, "below_conduction_band_eV": 2.33}]}, "structure": {"cell": {"a": 11.768, "b": 5.973, "c": 4.969, "beta": 109.83}, "sites": [["Sr", "4i", 0.2778, 0, 0.8312], ["Ge", "2a", 0, 0, 0], ["Ge", "4h", 0, 0.2639, 0.5], ["O", "4i", 0.0936, 0, 0.3969], ["O", "4i", 0.3983, 0, 0.5256], ["O", "8j", 0.0904, 0.218, 0.8828]], "relaxed_in": "r²SCAN", "starting_structure": "a calculated one from the Alexandria database"}, "ground_state": {"method": "r²SCAN", "program": "our DFT code", "energy_above_hull_meV_per_atom": 51, "magnetic_order": "none"}, "notes_on_the_results": {"notes": ["VASP then ran DD-RSH-CAM on three of the defect's structures and on the perfect cell, with the atoms held. Those are the states that were stable in r²SCAN or might become so, and the hybrid hasn't tested any other charge. The valence-band top is the perfect cell's highest level, moved by r²SCAN's step from its k-point to the true top, and the gap of 6.5 eV is DD-RSH-CAM's by our DFT code. DD-RSH-CAM's share of exact exchange falls from 100% at short range to 29% at long range, which is the inverse of the crystal's electronic permittivity, and is half way between at 0.3 Å.", "As the Fermi level rises through the gap, the defect's charge goes from +2 to 0. (+2/0) lies 4.14 eV above the valence-band top and 2.33 eV below the conduction-band bottom. It takes more than one electron at once (negative U), and there the charge +1 lies 0.47 eV higher. No negative state was found to be stable in the gap.", "Counting from the valence-band top, the study from r²SCAN's energies, in HSE06's gap of 4.7 eV, has (+2/0) at 2.76 eV. That puts (+2/0) 1.91 eV below HSE06's conduction-band bottom.", "At a charge of +2, its 2 nearest Ge (at first 1.86 to 1.89 Å away) move about 0.25 Å outwards. At a charge of 0, its 2 nearest Ge (at first 1.86 to 1.89 Å away) move by up to 0.2 Å outwards and 0.1 Å inwards.", "At a charge of +1, DD-RSH-CAM leaves a force of 0.9 eV/Å, net of any in the perfect cell, on an atom of a localised state that misses being stable by 0.47 eV, so that state might gain up to some tenths of an eV by relaxing.", "No run was made at a negative charge, since the search stops where PBEsol shows no level of the defect's own for more electrons, so such a state isn't ruled out."]}, "run_times": {"this_property": ["Our DFT code, r²SCAN DFPT permittivity and Born charges with their ground state (13 atoms, 60 k-points, further k-points of its own for the field's response): 11 s on 16 vCPUs (AMD EPYC).", "Our DFT code, RPA@r²SCAN dielectric matrix at one q-point with its ground state (13 atoms, 4 k-points, 685 empty bands, 150 eV screening cutoff): 15 s on 16 vCPUs (Intel Xeon).", "Our DFT code, DD-RSH-CAM single point (13 atoms, 32 k-points): 27 s on 16 vCPUs (Intel Xeon).", "Our DFT code, DD-RSH-CAM's screened stand-in single point with band energies (13 atoms, 32 k-points, bands at 2 k-points): 33 s on 16 vCPUs (Intel Xeon).", "Our DFT code, r²SCAN single point (13 atoms, 60 k-points): 10 s on 4 vCPUs (Intel Xeon).", "Our DFT code, HSE06 single point with band energies (13 atoms, 32 k-points, bands at 2 k-points): 39 s on 16 vCPUs (Intel Xeon).", "Our DFT code, r²SCAN single point with band energies (13 atoms, 135 k-points, bands at 4 k-points): 15 s on 4 vCPUs (Intel Xeon).", "Our DFT code, r²SCAN DFPT Γ-point phonons, permittivity and Born charges with their ground state (13 atoms, 60 k-points, further k-points of its own for the field's response): 25 s on 16 vCPUs (AMD EPYC).", "pydefect, finite-size charge corrections, 10 runs: 2 to 3 s each on 4 vCPUs (Intel Xeon), summing to 22 s.", "Its runs, timed or not, include those on the perfect crystal, and the semilocal search for the defect's structures."]}}